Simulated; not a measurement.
{"formula": "Eu2Cu5Al5", "space_group": "Pmmm", "property": "magnetic ground state among collinear orders", "method": {"name": "r²SCAN", "program": "dft", "known_error": "On compounds whose moments are Eu's in our tests, it told rightly whether a magnet has a net moment or is an antiferromagnet in 40 of 65, gave a net moment to 25 of the 51 antiferromagnets, and gave moments to all 6 that have no magnetic order. Its competing phases and elements may have used any of our builds. Put on one zero, their energies agreed within 0.13 meV per atom in nine of ten, but about one magnetic run in fifty ended in another state."}, "notes": ["The moments are spins alone, and a site's is that within a sphere whose radius is about 0.4 of its atom's shortest bond.", "A label such as Eu1 counts that element's sites, in the structure's order.", "r²SCAN puts Eu's filled 4f levels too high, which narrows the gap of a compound of divalent Eu or closes it, and its volume can be 5% too small. It also binds trivalent Eu too weakly, by about 0.6 eV for each Eu atom beyond its usual error, in our test against measurement.", "r²SCAN can choose the wrong magnetic order in a metal."], "caution": "Some of these results are doubtful; see the notes after them.", "structure": {"cell": {"a": 4.117, "b": 5.361, "c": 9.131}, "sites": [["Eu", "1a", 0, 0, 0], ["Eu", "1g", 0, 0.5, 0.5], ["Cu", "1d", 0.5, 0, 0.5], ["Cu", "2q", 0, 0, 0.3376], ["Cu", "2r", 0, 0.5, 0.1668], ["Al", "1f", 0.5, 0.5, 0], ["Al", "4v", 0.5, 0.249, 0.2602]], "relaxed_in": "r²SCAN", "starting_structure": "a guess, made by putting other elements into another crystal's structure, and relaxing or resizing it with learned potentials"}, "values": {"magnetic_order": "antiferromagnetic", "kind_of_order_is_decided_in_this_method": true, "net_moment_μB_per_formula_unit": 0.0, "site_moments_μB": {"Eu1": [6.7, -6.7], "Eu2": [6.67, -6.67]}, "list_of_orders": [{"order": "the ground state's order (spins opposed in all of the Eu1–Eu1 pairs at 4.11 Å, all of the Eu2–Eu2 pairs at 4.11 Å, none of the Eu1–Eu2 pairs at 5.31 Å and none of the Eu1–Eu1 pairs at 5.37 Å)", "energy_meV_per_magnetic_atom": -20}, {"order": "spins opposed in all of the Eu1–Eu1 pairs at 4.11 Å, all of the Eu2–Eu2 pairs at 4.11 Å, half of the Eu1–Eu2 pairs at 5.31 Å and none of the Eu1–Eu1 pairs at 5.37 Å", "energy_meV_per_magnetic_atom": -18.6}, {"order": "spins opposed in all of the Eu1–Eu1 pairs at 4.11 Å, none of the Eu2–Eu2 pairs at 4.11 Å, half of the Eu1–Eu2 pairs at 5.31 Å and none of the Eu1–Eu1 pairs at 5.37 Å", "energy_meV_per_magnetic_atom": -18.5}, {"order": "parallel spins", "energy_meV_per_magnetic_atom": 0}]}, "ground_state": {"method": "r²SCAN", "program": "dft", "energy_above_hull_meV_per_atom": 0}, "notes_on_the_results": {"notes": ["By their coarse meshes of k-points, the list's energies can be several meV off.", "Spins are opposed in all of the Eu1–Eu1 pairs at 4.12 Å and in all of the Eu2–Eu2 pairs at 4.12 Å. The spins form alternating (100) layers, 4.1 Å apart.", "This is the lowest state found from ten collinear starts. The list's distances and energies, per Eu, are from rougher runs with fewer k-points, on the structure relaxed from parallel spins. With the two compared states relaxed and with the full k-points, this state lies 19.8 meV per Eu below parallel spins. The list leaves out further states, from −17.2 up."]}}